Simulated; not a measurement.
{"formula": "Ti4NbIr", "space_group": "C2/m", "property": "electric field gradients and quadrupole couplings", "method": {"name": "r²SCAN", "program": "dft", "known_error": "These runs use the DFT code's usual PAW data, as the ground state did."}, "notes": ["The gradients are for atoms at rest. Vzz is the tensor's principal value of largest size. A coupling is the size of eQVzz/h, for the isotope's tabulated quadrupole moment Q (Stone, IAEA, INDC(NDS)-0833, 2021). A site's number counts its element's sites in the structure's order.", "Spin–orbit coupling is left out, which can move the gradients at and beside Ir. In our tests it moved some heavy elements' by next to nothing, and Bi's in Bi₂Se₃ by over half.", "The gradients are those of the magnetic state, whose order, uneven filling of the orbitals or slight distortion can give a site a gradient or an asymmetry that the structure's symmetry forbids. Where it makes a site's atoms differ, the largest is given. An NQR line leaves out the hyperfine field of that order, which would split it."], "caution": "Some of these results are doubtful; see the notes after them.", "values": {"sites": {"Ti1": {"Vzz_1e21_V_per_m2": 1.52, "asymmetry": 0.95, "isotope": "49Ti", "quadrupole_coupling_size_MHz": 9.11, "highest_NQR_line_MHz": 1.76}, "Ti2": {"Vzz_1e21_V_per_m2": 1.62, "asymmetry": 0.29, "isotope": "49Ti", "quadrupole_coupling_size_MHz": 9.7, "highest_NQR_line_MHz": 2.06}, "Nb": {"Vzz_1e21_V_per_m2": 5.71, "asymmetry": 0.86, "isotope": "93Nb", "quadrupole_coupling_size_MHz": 44.2, "highest_NQR_line_MHz": 6.9}, "Ir": {"Vzz_1e21_V_per_m2": 6.24, "asymmetry": 0.91, "Vzz_axis": "at 18° to its shortest bond (to Ti)", "isotope": "191Ir", "quadrupole_coupling_size_MHz": 123, "highest_NQR_line_MHz": 69.6}}}, "structure": {"cell": {"a": 9.652, "b": 4.418, "c": 5.653, "beta": 125.71}, "sites": [["Ti", "4i", 0.3221, 0, 0.6743], ["Ti", "4i", 0.3404, 0, 0.187], ["Nb", "2a", 0, 0, 0], ["Ir", "2c", 0, 0, 0.5]], "relaxed_in": "r²SCAN", "starting_structure": "a calculated one from the Alexandria database"}, "ground_state": {"method": "r²SCAN", "program": "dft", "energy_above_hull_meV_per_atom": 22, "magnetic_order": "antiferromagnetic"}, "notes_on_the_results": {"notes": ["By Löwdin's projections in the DFT code, Ir's d orbitals hold 7.94 electrons, and dxy + dx²−y² − (dxz + dyz)/2 − dz² is 0.00, with z along the axis of Vzz. These counts move charge from anions to cations, so they compare only between sites with like neighbours, and to about 0.03 electron. A positive imbalance makes Vzz more positive, but uneven p orbitals, which aren't counted, often outweigh it.", "The gradient at Ir is less sure than the known error says.", "At Ti1, Ti2 and Nb, a coarser mesh of k-points may change the gradient by up to a quarter, or by 0.04 × 10²¹ V/m² where it is small.", "Where the asymmetry is near 1, Vzz's sign and axis say little.", "The remaining notes are on the crystal's structure and ground state.", "Only some starts reach its moments, and DFT often gives such a metal moments that the real one lacks, so this one's may not be real."]}, "run_times": {"this_property": ["r²SCAN single point with electric field gradients (12 atoms, 968 k-points, spin-polarised): 4.0 min on 16 vCPUs (Intel Xeon).", "r²SCAN single point with electric field gradients on a coarser k-mesh as a check (12 atoms, 450 k-points, spin-polarised): 53 s on 16 vCPUs (Intel Xeon).", "r²SCAN single point (12 atoms, 486 k-points, spin-polarised): 91 s on 16 vCPUs (AMD EPYC).", "Together these used 1.7 vCPU-hours."]}}